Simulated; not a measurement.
{"formula": "Rb2AgMnS4", "space_group": "Fddd", "property": "electric field gradients and quadrupole couplings", "method": {"name": "r²SCAN+rVV10", "program": "dft", "known_error": "In our tests on 74 crystals, none a known magnet or with a U, 83 quadrupole couplings lay typically 10% from the measured ones, but small ones can be far off, and in four salts with nearly degenerate d orbitals Fe's Mössbauer splittings were mostly 1.6 to 3 times too large."}, "notes": ["The gradients are for atoms at rest. Vzz is the tensor's principal value of largest size. A coupling is the size of eQVzz/h, for the isotope's tabulated quadrupole moment Q (Stone, IAEA, INDC(NDS)-0833, 2021).", "The gradients are those of the magnetic state, whose order, uneven filling of the orbitals or slight distortion can give a site a gradient or an asymmetry that the structure's symmetry forbids. Where it makes a site's atoms differ, the largest is given. An NQR line leaves out the hyperfine field of that order, which would split it.", "The remaining notes are on the crystal's structure and ground state.", "Without a U, the gap in r²SCAN+rVV10 of a compound with moments on an open d shell can be several times too narrow.", "r²SCAN+rVV10 can choose the wrong magnetic order, or give one to a crystal that really has none."], "caution": "Some of these results are doubtful; see the notes after them.", "values": {"sites": {"Rb": {"Vzz_1e21_V_per_m2": 4.84, "asymmetry": 0.82, "isotope": "87Rb", "quadrupole_coupling_size_MHz": 15.6, "highest_NQR_line_MHz": 8.64}, "Ag": {"Vzz_1e21_V_per_m2": -4.85, "asymmetry": 0.03}, "Mn": {"Vzz_1e21_V_per_m2": 0.93, "asymmetry": 0.12, "Vzz_axis": "along a", "isotope": "55Mn", "quadrupole_coupling_size_MHz": 7.45, "highest_NQR_line_MHz": 2.23}, "S": {"Vzz_1e21_V_per_m2": -7.87, "asymmetry": 0.84, "isotope": "33S", "quadrupole_coupling_size_MHz": 13.2, "highest_NQR_line_MHz": 7.34}}}, "structure": {"origin_choice": 2, "cell": {"a": 5.799, "b": 12.959, "c": 22.86}, "sites": [["Rb", "16g", 0.125, 0.125, 0.3031], ["Ag", "8a", 0.125, 0.125, 0.125], ["Mn", "8b", 0.125, 0.125, 0.625], ["S", "32h", 0.0785, 0.2779, 0.8197]], "relaxed_in": "r²SCAN+rVV10", "starting_structure": "a calculated one from the Alexandria database"}, "ground_state": {"method": "r²SCAN+rVV10", "program": "dft", "energy_above_hull_meV_per_atom": 95, "magnetic_order": "ferromagnetic"}, "notes_on_the_results": {"notes": ["By Löwdin's projections, Mn's d orbitals hold 5.61 electrons, and dxy + dx²−y² − (dxz + dyz)/2 − dz² is −0.02, with z along the axis of Vzz. These counts move charge from anions to cations, so they compare only between sites with like neighbours, and to about 0.03 electron. A positive imbalance makes Vzz more positive, but uneven p orbitals, which aren't counted, often outweigh it.", "Where the asymmetry is near 1, Vzz's sign and axis say little."]}, "run_times": {"this_property": ["r²SCAN+rVV10 single point with electric field gradients (16 atoms, 120 k-points, spin-polarised): 63 s on 16 vCPUs (Intel Xeon).", "r²SCAN+rVV10 single point (16 atoms, 120 k-points, spin-polarised): 27 s on 16 vCPUs (AMD EPYC).", "Together these used 24 vCPU-minutes."]}}